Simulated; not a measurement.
{"formula": "CaGe2F6", "space_group": "C2/c", "property": "infrared spectrum", "method": {"name": "r²SCAN, from the harmonic vibrations at Γ and the Born charges", "program": "dft", "known_error": "In our tests of r²SCAN on 200 measured infrared and Raman lines of 41 crystals, half of the frequencies were within 1.6% and nine in ten within 7%, soft ones worst, but no intensity was compared with a measurement."}, "notes": ["By symmetry, the optical modes are 13Ag + 14Bg, seen in Raman spectra alone; and 12Au + 12Bu, seen in infrared spectra alone.", "Only a few kinds of bond are examined in naming a mode's motion, so it may also stretch others.", "The lines are at their harmonic, transverse frequencies. Stability away from Γ wasn't calculated. Intensities are areas, averaged over directions and for a mole of the formula as it's written. A relative one has the largest as 100, and is null where symmetry forbids the line. Brackets give the direction of the field that is absorbed. Only the main shares of the kinetic energy are given.", "The remaining notes are on the crystal's structure and ground state.", "The gap of a halide in r²SCAN is typically 25 to 35% too narrow, by our tests."], "caution": "The crystal's structure or ground state is in some doubt; see the notes after the results.", "structure": {"cell": {"a": 11.062, "b": 8.427, "c": 8.383, "beta": 113.55}, "sites": [["Ca", "4e", 0, 0.236, 0.25], ["Ge", "8f", 0.3259, 0.3306, 0.232], ["F", "8f", 0.1204, -0.0384, 0.7029], ["F", "8f", 0.1589, 0.3834, 0.2176], ["F", "8f", 0.1229, 0.2279, 0.5378]], "relaxed_in": "r²SCAN", "starting_structure": "a calculated one from the Alexandria database"}, "values": {"infrared_active_lines": 24, "strongest_line_cm-1": 455, "its_intensity_km_per_mol": 607, "total_intensity_km_per_mol": 2536, "highest_polar_longitudinal_frequency_cm-1": 607, "lines": [{"frequency_cm-1": 28, "symmetry": "Ag", "relative_intensity": null, "raman_active": true, "kinetic_energy": "Ge 58%, F 37%", "motion": "shifts GeF₃ groups"}, {"frequency_cm-1": 36, "symmetry": "Bg", "relative_intensity": null, "raman_active": true, "kinetic_energy": "Ge 46%, F 41%"}, {"frequency_cm-1": 37, "symmetry": "Bu (⊥ b)", "relative_intensity": 2, "raman_active": false, "kinetic_energy": "F 62%, Ge 38%", "motion": "turns GeF₃ groups"}, {"frequency_cm-1": 38, "symmetry": "Bg", "relative_intensity": null, "raman_active": true, "kinetic_energy": "F 46%, Ge 44%", "motion": "shifts GeF₃ groups"}, {"frequency_cm-1": 52, "symmetry": "Au (∥ b)", "relative_intensity": 0, "raman_active": false, "kinetic_energy": "F 89%", "motion": "turns GeF₃ groups"}, {"frequency_cm-1": 56, "symmetry": "Bg", "relative_intensity": null, "raman_active": true, "kinetic_energy": "F 52%, Ge 41%", "motion": "turns GeF₃ groups"}, {"frequency_cm-1": 64, "symmetry": "Ag", "relative_intensity": null, "raman_active": true, "kinetic_energy": "F 77%, Ge 21%"}, {"frequency_cm-1": 66, "symmetry": "Au (∥ b)", "relative_intensity": 1, "raman_active": false, "kinetic_energy": "Ge 57%, F 38%", "motion": "shifts GeF₃ groups"}, {"frequency_cm-1": 68, "symmetry": "Bu (⊥ b)", "relative_intensity": 1, "raman_active": false, "kinetic_energy": "F 65%, Ge 34%", "motion": "turns GeF₃ groups"}, {"frequency_cm-1": 75, "symmetry": "Ag", "relative_intensity": null, "raman_active": true, "kinetic_energy": "F 61%, Ge 34%", "motion": "shifts GeF₃ groups"}, {"frequency_cm-1": 76, "symmetry": "Bg", "relative_intensity": null, "raman_active": true, "kinetic_energy": "F 57%, Ge 41%", "motion": "shifts GeF₃ groups"}, {"frequency_cm-1": 81, "symmetry": "Ag", "relative_intensity": null, "raman_active": true, "kinetic_energy": "F 60%, Ge 36%", "motion": "turns GeF₃ groups"}, {"frequency_cm-1": 84, "symmetry": "Bg", "relative_intensity": null, "raman_active": true, "kinetic_energy": "F 72%, Ge 17%"}, {"frequency_cm-1": 92, "symmetry": "Bu (⊥ b)", "relative_intensity": 1, "raman_active": false, "kinetic_energy": "F 75%", "motion": "turns GeF₃ groups"}, {"frequency_cm-1": 98, "symmetry": "Au (∥ b)", "relative_intensity": 0, "raman_active": false, "kinetic_energy": "F 51%, Ge 49%", "motion": "turns GeF₃ groups"}, {"frequency_cm-1": 105, "symmetry": "Bg", "relative_intensity": null, "raman_active": true, "kinetic_energy": "F 91%", "motion": "turns GeF₃ groups"}, {"frequency_cm-1": 119, "symmetry": "Au (∥ b)", "relative_intensity": 0, "raman_active": false, "kinetic_energy": "F 79%", "motion": "turns GeF₃ groups"}, {"frequency_cm-1": 121, "symmetry": "Bu (⊥ b)", "relative_intensity": 1, "raman_active": false, "kinetic_energy": "F 93%", "motion": "turns GeF₃ groups"}, {"frequency_cm-1": 128, "symmetry": "Ag", "relative_intensity": null, "raman_active": true, "kinetic_energy": "F 65%, Ge 23%", "motion": "turns GeF₃ groups"}, {"frequency_cm-1": 136, "symmetry": "Au (∥ b)", "relative_intensity": 2, "raman_active": false, "kinetic_energy": "F 77%", "motion": "turns GeF₃ groups"}, {"frequency_cm-1": 137, "symmetry": "Ag", "relative_intensity": null, "raman_active": true, "kinetic_energy": "F 66%, Ge 27%", "motion": "turns GeF₃ groups"}, {"frequency_cm-1": 193, "symmetry": "Bu (⊥ b)", "relative_intensity": 9, "raman_active": false, "kinetic_energy": "F 83%", "motion": "bends GeF₃ groups"}, {"frequency_cm-1": 204, "symmetry": "Au (∥ b)", "relative_intensity": 4, "raman_active": false, "kinetic_energy": "F 86%", "motion": "bends GeF₃ groups"}, {"frequency_cm-1": 205, "symmetry": "Ag", "relative_intensity": null, "raman_active": true, "kinetic_energy": "F 79%", "motion": "bends GeF₃ groups"}, {"frequency_cm-1": 208, "symmetry": "Bg", "relative_intensity": null, "raman_active": true, "kinetic_energy": "F 72%, Ca 23%", "motion": "bends GeF₃ groups"}, {"frequency_cm-1": 217, "symmetry": "Bg", "relative_intensity": null, "raman_active": true, "kinetic_energy": "F 80%, Ca 19%", "motion": "bends GeF₃ groups"}, {"frequency_cm-1": 218, "symmetry": "Bu (⊥ b)", "relative_intensity": 16, "raman_active": false, "kinetic_energy": "F 65%, Ca 30%", "motion": "bends GeF₃ groups"}, {"frequency_cm-1": 240, "symmetry": "Au (∥ b)", "relative_intensity": 0, "raman_active": false, "kinetic_energy": "F 67%, Ge 24%", "motion": "bends GeF₃ groups"}, {"frequency_cm-1": 252, "symmetry": "Ag", "relative_intensity": null, "raman_active": true, "kinetic_energy": "F 86%", "motion": "bends GeF₃ groups"}, {"frequency_cm-1": 277, "symmetry": "Bu (⊥ b)", "relative_intensity": 7, "raman_active": false, "kinetic_energy": "Ca 56%, F 23%, Ge 21%"}, {"frequency_cm-1": 286, "symmetry": "Au (∥ b)", "relative_intensity": 19, "raman_active": false, "kinetic_energy": "F 48%, Ca 45%"}, {"frequency_cm-1": 296, "symmetry": "Bg", "relative_intensity": null, "raman_active": true, "kinetic_energy": "F 59%, Ca 30%", "motion": "bends GeF₃ groups"}, {"frequency_cm-1": 297, "symmetry": "Ag", "relative_intensity": null, "raman_active": true, "kinetic_energy": "F 55%, Ca 39%"}, {"frequency_cm-1": 304, "symmetry": "Bu (⊥ b)", "relative_intensity": 28, "raman_active": false, "kinetic_energy": "F 59%, Ca 21%, Ge 19%", "motion": "bends GeF₃ groups"}, {"frequency_cm-1": 306, "symmetry": "Au (∥ b)", "relative_intensity": 15, "raman_active": false, "kinetic_energy": "F 74%, Ge 26%", "motion": "bends GeF₃ groups"}, {"frequency_cm-1": 309, "symmetry": "Ag", "relative_intensity": null, "raman_active": true, "kinetic_energy": "F 66%, Ge 27%", "motion": "bends GeF₃ groups"}, {"frequency_cm-1": 317, "symmetry": "Bu (⊥ b)", "relative_intensity": 10, "raman_active": false, "kinetic_energy": "F 50%, Ca 39%"}, {"frequency_cm-1": 319, "symmetry": "Bg", "relative_intensity": null, "raman_active": true, "kinetic_energy": "Ca 57%, F 36%"}, {"frequency_cm-1": 326, "symmetry": "Bg", "relative_intensity": null, "raman_active": true, "kinetic_energy": "F 51%, Ca 26%, Ge 23%", "motion": "bends GeF₃ groups"}, {"frequency_cm-1": 450, "symmetry": "Au (∥ b)", "relative_intensity": 36, "raman_active": false, "kinetic_energy": "F 83%, Ge 17%", "motion": "stretches Ge–F antisymmetrically"}, {"frequency_cm-1": 455, "symmetry": "Bu (⊥ b)", "relative_intensity": 100, "raman_active": false, "kinetic_energy": "F 81%, Ge 19%", "motion": "stretches Ge–F antisymmetrically"}, {"frequency_cm-1": 455, "symmetry": "Ag", "relative_intensity": null, "raman_active": true, "kinetic_energy": "F 81%, Ge 19%", "motion": "stretches Ge–F antisymmetrically"}, {"frequency_cm-1": 458, "symmetry": "Bg", "relative_intensity": null, "raman_active": true, "kinetic_energy": "F 80%, Ge 20%", "motion": "stretches Ge–F antisymmetrically"}, {"frequency_cm-1": 465, "symmetry": "Ag", "relative_intensity": null, "raman_active": true, "kinetic_energy": "F 84%, Ge 16%", "motion": "stretches Ge–F antisymmetrically"}, {"frequency_cm-1": 475, "symmetry": "Bu (⊥ b)", "relative_intensity": 43, "raman_active": false, "kinetic_energy": "F 82%, Ge 17%", "motion": "stretches Ge–F antisymmetrically"}, {"frequency_cm-1": 477, "symmetry": "Bg", "relative_intensity": null, "raman_active": true, "kinetic_energy": "F 81%, Ge 19%", "motion": "stretches Ge–F antisymmetrically"}, {"frequency_cm-1": 530, "symmetry": "Bu (⊥ b)", "relative_intensity": 79, "raman_active": false, "kinetic_energy": "F 84%, Ge 16%", "motion": "stretches Ge–F symmetrically"}, {"frequency_cm-1": 532, "symmetry": "Au (∥ b)", "relative_intensity": 11, "raman_active": false, "kinetic_energy": "F 86%", "motion": "stretches Ge–F antisymmetrically"}, {"frequency_cm-1": 541, "symmetry": "Au (∥ b)", "relative_intensity": 30, "raman_active": false, "kinetic_energy": "F 84%, Ge 16%", "motion": "stretches Ge–F symmetrically"}, {"frequency_cm-1": 559, "symmetry": "Bg", "relative_intensity": null, "raman_active": true, "kinetic_energy": "F 82%, Ge 18%", "motion": "stretches Ge–F symmetrically"}, {"frequency_cm-1": 586, "symmetry": "Ag", "relative_intensity": null, "raman_active": true, "kinetic_energy": "F 84%, Ge 16%", "motion": "stretches Ge–F symmetrically"}]}, "ground_state": {"method": "r²SCAN", "program": "dft", "energy_above_hull_meV_per_atom": 62, "magnetic_order": "none"}, "notes_on_the_results": {"notes": ["The Born charges, as means over directions and each element's atoms, are 2.55 for Ca, 2.08 for Ge and −1.12 for F. A line's dipole needn't follow from the mean Born charges, since their principal values run from −2.33 to −0.50 for F.", "The remaining notes are on the crystal's structure and ground state.", "The crystal's relaxation moved far from the starting structure.", "Another structure of this formula, one built by analogy in space group P-1, lies 27 meV per atom below the crystal."]}, "run_times": {"this_property": ["r²SCAN DFPT Γ-point phonons, permittivity and Born charges with their ground state (18 atoms, 36 k-points, further k-points of its own for the field's response): 70 s on 16 vCPUs (Intel Xeon)."]}}